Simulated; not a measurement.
{"formula": "SiO2", "space_group": "Cmc2_1", "property": "Pockels effect", "method": {"name": "r²SCAN perturbation theory for χ⁽²⁾, the Raman tensors, the Born charges and the vibrations at Γ, in a clamped cell at 0 K and at low optical frequency", "program": "The DFT code, with our own scripts for combining those by Veithen, Gonze and Ghosez's formula", "known_error": "In our tests on ten bulk crystals with gaps over 1.5 eV in r²SCAN, a main entry was typically 16% from the measured one and 0.6 to 1.3 times it, but three or four times off against films of AlN and GaN, and other entries were rougher."}, "notes": ["r is in Voigt's notation, with x, y and z along a, b and c. Symmetry gives the entries that aren't listed, and all change sign in the inverted crystal.", "Each largest value is over all polarisations of the light and directions of the field. The field's sense, which isn't given, is the one that makes r positive, and its parts' signs follow that.", "A field E changes the refractive index n by −n³rE/2.", "The remaining notes are on the crystal's structure and ground state.", "The gap in r²SCAN is typically 20 to 30% too narrow, by our tests."], "caution": "Some of these results are doubtful; see the notes after them.", "values": {"largest_r_pm_per_V": 0.09, "largest_n3r_pm_per_V": 0.26, "largest_n3r_over_the_permittivity_along_the_field_pm_per_V": 0.08, "of_the_largest_r": {"light_polarised": "at θ = 49° from z and φ = 0° from x", "field": "at θ = 33° from z and φ = 0° from x", "electrons_part_pm_per_V": 0.06, "ions_part_pm_per_V": 0.03, "clamped_permittivity_along_the_field": 3.47, "vibrations_that_give_most": [{"frequency_cm-1": 457, "part_pm_per_V": 0.09, "kinetic_energy": "67% on O and 33% on Si"}, {"frequency_cm-1": 336, "part_pm_per_V": -0.08, "kinetic_energy": "85% on O and 15% on Si"}]}, "r_pm_per_V": {"r13": -0.08, "r42": 0.08, "r33": -0.07, "r51": -0.05, "r23": 0.0}, "electrons_parts_pm_per_V": {"r13": -0.02, "r42": 0.12, "r33": -0.11, "r51": -0.02, "r23": 0.12}, "ions_parts_pm_per_V": {"r13": -0.06, "r42": -0.04, "r33": 0.04, "r51": -0.03, "r23": -0.12}, "refractive_indices_for_light_polarised": {"along a": 1.399, "along b": 1.402, "along c": 1.414}}, "measured": ["Measured on SiO2 (cristobalite (low, tetragonal)): refractive index 1.487 (at 589 nm, in the basal plane).", "Measured on SiO2 (P3221): refractive index 1.553 (at 589 nm, along c, mineralogical reference value).", "Measured on SiO2 (quartz, P3121): refractive index 1.544 (at 589 nm, in the basal plane, synthetic).", "Measured on SiO2 (quartz): refractive index 1.553 (single crystal, along c, visible light, exact wavelength uncertain).", "Measured on SiO2 (quartz, P3121): refractive index 1.5419 (single crystal, at 656.3 nm, in the basal plane, 291 K).", "Measured on SiO2 (α-quartz, P3121): refractive index 1.544 (along c, electronic long-wavelength limit, extrapolated from dispersion)."], "structure": {"cell": {"a": 14.031, "b": 17.374, "c": 5.054}, "sites": [["Si", "4a", 0, 0.1218, 0], ["Si", "4a", 0, 0.2262, 0.5], ["Si", "8b", 0.2043, 0.0487, 0.0664], ["Si", "8b", 0.2061, 0.2887, 0.5673], ["O", "4a", 0, 0.1535, 0.6996], ["O", "4a", 0, 0.1945, 0.1996], ["O", "8b", 0.0925, 0.279, 0.5477], ["O", "8b", 0.0924, 0.0692, 0.0478], ["O", "8b", 0.2288, 0.0193, 0.3607], ["O", "8b", 0.2322, 0.3767, 0.4992], ["O", "8b", 0.2414, 0.2688, 0.8633]], "relaxed_in": "r²SCAN", "starting_structure": "a calculated one from the Materials Project"}, "ground_state": {"method": "r²SCAN", "program": "dft", "energy_above_hull_meV_per_atom": 13, "magnetic_order": "none"}, "notes_on_the_results": {"notes": ["The electrons' response keeps r²SCAN's own gap, which is about 6.5 eV on its k-mesh, though a mesh can miss the band edges. The cell is clamped, as above its acoustic resonances, so the part that a piezoelectric strain adds is left out.", "With the force constants stiffer by an assumed error of 0.06 eV/Å², the largest r would be about 0.09 pm/V. With them as much softer, it could change far more.", "The product n³r is largest for about the same light and field as r.", "The ratio of n³r to the clamped permittivity along the field is largest for about the same light and field as r.", "The remaining notes are on the crystal's structure and ground state.", "The crystal lies 13 meV per atom above another structure of this formula, a measured one (COD 9005017) in space group P3_221."]}, "run_times": {"this_property": ["r²SCAN DFPT Raman tensors and χ⁽²⁾ with their ground state (36 atoms, 12 k-points, 20-point k-mesh for the density and further k-points of its own for the field's response): 64 s on 16 vCPUs (AMD EPYC).", "r²SCAN DFPT Γ-point phonons, permittivity and Born charges with their ground state (36 atoms, 16 k-points, further k-points of its own for the field's response): 57 s on 16 vCPUs (AMD EPYC).", "Together these used 32 vCPU-minutes."]}}